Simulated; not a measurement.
{"film": "amorphous InGaZnO₄", "defect": "one H in an oxygen vacancy", "method": "Plane-wave PAW DFT in VASP 6.6.1, with the potentials In_d, Ga_d_GW, Zn, O and H, at 450 eV, in a periodic amorphous cell of about 72 metal atoms, made self-consistent at the one k-point (¼, ¼, ¼). Each run begins with a rough one in PBEsol, which in a charged cell gives a BRMIX warning, as it starts from neutral atoms. Every run is a single point at a structure that r²SCAN relaxed in our DFT code, in a cell that a learned potential had quenched. A defect's structure is a minimum from a search about one site. It needn't be the lowest there, nor its charge the stable one. The cell has one defect for about 100 O, and a uniform background cancels any charge. Its O are matched to the perfect film's by the least movement, which also names any vacant site, and a distance from the defect is from the nearest of that site and its H. r²SCAN and LAK are meta-GGAs, and HSE06 is a screened hybrid. A shift is a core electron's binding energy, as XPS sees it, less its element's mean in the perfect cell. An initial-state shift has no hole, and is that of the depth of r²SCAN's 1s level, for the metals too. A shift with the hole comes from the cost in total energy of taking an electron from one atom's O 1s, In 3d, Ga 2p or Zn 2p shell and out of the cell, while the valence electrons relax, without spin, and the atoms and the other core electrons are held. That cost less the 1s level's depth is set against its mean over eight O, or two atoms of that metal, drawn at random from the perfect cell, and the difference is added to the initial-state shift. A defect's cell is aligned with the perfect one on the levels of the half of the atoms that lie furthest from the defect. The atoms described are any hydroxyl's O, the nearest metal to any H on metal and, where electrons are trapped, the nearby metal or pair of metals whose spheres gain most s electrons in r²SCAN. Beside an H, those must also match the metals that hold the electrons in our DFT code. If that leaves no O or no metal, the most changed one is added, which is that within 4 Å whose 1s level the defect moves most, up or down. In, Ga and Zn count as bonded to O within 2.65, 2.35 and 2.5 Å, and to H within 2.45, 2.2 and 2.25, and H to O within 1.3.", "film's_making": "The film is modelled by 8 cubic, periodic and stoichiometric cells of 168 atoms, with no surface and no hydrogen of their own. A learned potential cooled each from a melt, at 10 K/ps from 1,900 to 700 K, at no pressure. r²SCAN relaxed the cells to zero pressure, though a cube keeps a shear stress of about 1 GPa, and aged them: it put a vacancy (neutral, and +2) or a proton at each O, or a hydride beside each metal atom, relaxed, undid that and relaxed again, and kept any form that was over 0.04 eV lower with no O–O or metal–metal bond. A wider search can still find lower ones. A sputtered or ALD film isn't made so, and its structure may differ.", "known_errors": "An initial-state shift can have the wrong sign beside a defect: in our first 450 or so defects, r²SCAN's hole added 0.4 to 1.0 eV at a hydroxyl, and took 0.3 to 1.0 eV from a metal with trapped electrons, 0.2 ± 0.1 from a hydride's metal and 0.1 ± 0.2 from an O beside a vacancy. Beside a charged defect that was alone, with no free carriers, the shifts would be roughly 0.2 eV higher for each positive charge and lower for each negative one, which can be 100% of them, and that isn't added. The few drawn atoms leave the zero of the shifts with a hole unsure by about 0.04 eV, or 8% of a shift of 0.5 eV. In five defects' cells, a cutoff of 600 eV or four k-points moved r²SCAN's shifts by at most 0.01 eV, or 2% of their mean size. Between gases, such shifts were within about 5% of those of PySCF with all electrons, though each metal had only two or three gases. No larger cell was tried, and no second code has repeated a film.", "lab_check": "Against hydroxyls' measured O 1s shifts in eight crystalline hydroxides and oxyhydroxides, r²SCAN's were 14% (0.16 eV) off on average, mostly too small, which passes our bar of 25%. LAK's and HSE06's were 12% off. In amorphous InGaZnO₄, ZnGa₂O₄ and ZnAl₂O₄, seven separations of O 1s from a metal's line, less the same in that metal's own oxide, were 92% (0.23 eV) off in r²SCAN, which misses that bar, though the sources themselves scatter by 0.1 to 0.3 eV. The shifts of metal–metal bonds in GaSe and InSe had the right sign and were 33% too small, but are too few for a test. No shift at a vacancy or a hydride was checked.", "series": "XPS shifts: single H atoms in oxygen vacancies in amorphous InGaZnO₄", "cell": {"name": "cell 6, site 166", "atoms_with_no_defect": "In24 Ga24 Zn24 O96", "side_Å": 12.75, "film's_density_g/cm³": 5.84}, "charge": "+1", "hydrogen_is": "H on metal", "metals_about_the_vacant_site_in_the_perfect_film": "InGaZn2", "atoms_within_4_Å_of_the_defect_or_described_below,_by_their_numbers_in_this_cell,_xyz_in_Å": "the vacant site: 0.04 0.32 0.42; H 167: 0.00 0.00 0.00; Zn 48: -1.34 0.43 -1.12; In 11: 1.78 -0.73 -0.09; Ga 43: 0.79 1.71 1.78; O 108: -0.74 1.00 2.44; Zn 57: -1.95 -0.15 1.45; O 130: 2.17 1.27 0.64; O 159: -1.52 -1.99 0.77; O 86: -1.04 -1.02 -2.40; O 83: -0.76 2.28 -1.54; Zn 54: -0.84 -2.58 -0.91; O 165: 1.74 -0.15 -2.29; O 114: -2.95 0.51 -0.08; O 121: 1.17 -2.72 -0.79; Zn 61: 1.04 1.73 -2.37; O 116: 0.24 3.48 1.60; O 110: 2.37 -1.82 1.71; In 8: -1.31 3.62 0.13; Ga 34: 0.57 -1.14 -3.35; O 163: 1.80 2.07 3.36; Zn 67: -1.06 0.06 4.15; O 129: -2.26 -1.20 3.27; O 157: 3.77 -0.96 -0.75", "atoms": [{"line": "O 1s of atom 130", "is": "the most changed O within 4 Å", "neighbours_(and_how_many_O_each_metal_has)": "Ga at 1.84 Å (4 O), Zn at 1.99 Å (4 O), In at 2.16 Å (5 O)", "from_the_defect_Å": 2.35, "in_the_perfect_film": "Zn at 1.94 Å (4 O), Ga at 2.00 Å (5 O), Zn at 2.20 Å (5 O), In at 2.21 Å (6 O)", "moved_from_there_Å": 0.36, "initial-state_shift_in_r²SCAN_eV": 0.2, "of_which_the_change_from_the_perfect_film_eV": 0.39, "shift_with_the_hole_eV": {"r²SCAN": 0.09, "LAK": 0.11, "HSE06": 0.09}}, {"line": "Zn 2p of atom 48", "is": "the nearest metal to an H on metal", "neighbours": "O at 1.93, 1.96 and 1.98 Å; H at 1.80 Å; nearest metal Zn at 2.71 Å", "from_the_defect_Å": 1.8, "in_the_perfect_film": "O at 1.93, 1.96, 1.98 and 2.07 Å; nearest metal Zn at 2.68 Å", "moved_from_there_Å": 0.1, "initial-state_shift_in_r²SCAN_eV": 0.44, "of_which_the_change_from_the_perfect_film_eV": 0.49, "shift_with_the_hole_eV": {"r²SCAN": 0.07, "LAK": 0.07, "HSE06": 0.09}}], "other_atoms_within_4_Å": {"columns": "the atom (and its neighbours), its distance from the defect in Å, its initial-state shift in r²SCAN, and the change in that from the perfect film, in eV", "rows": ["In 11 (5 O and 1 H, was 6 O) 1.92 -0.08 0.22", "Ga 43 (4 O, was 5 O) 2.09 0.23 0.16", "O 108 (GaZn2, was Ga2Zn2) 2.27 -0.06 0.20", "Zn 57 (4 O, was 5 O) 2.29 -0.21 0.21", "O 159 (GaZn2) 2.62 -0.67 0.07", "O 86 (Ga2Zn2) 2.80 0.15 -0.02", "O 83 (In2Zn2) 2.86 0.51 0.06", "Zn 54 (4 O) 2.86 -0.26 0.06", "O 165 (InGa2Zn) 2.88 0.37 -0.04", "O 114 (GaZn2) 3.00 -0.39 0.15", "O 121 (InZn3) 3.07 -0.06 0.03", "Zn 61 (4 O) 3.11 0.42 -0.07", "O 116 (In2GaZn) 3.38 0.25 -0.01", "O 110 (InGaZn2) 3.41 0.14 0.01", "In 8 (4 O) 3.58 0.54 0.04", "Ga 34 (4 O) 3.58 0.16 -0.05", "O 163 (InGa2Zn) 3.85 0.84 0.18", "Zn 67 (5 O) 3.89 -0.42 0.05", "O 129 (InGaZn2) 3.96 -0.27 0.00", "O 157 (In2Ga) 3.96 -0.26 0.01"]}, "initial-state_shifts_in_r²SCAN_of_the_cell's_95_O": {"mean_change_from_the_perfect_film_of_the_13_within_4_Å_eV": 0.08, "greatest_eV": {"here": 0.84, "at_the_same_sites_in_the_perfect_film": 0.78}, "number_over_+0.8_eV": {"here": 2, "at_the_same_sites_in_the_perfect_film": 0}}, "rough_addition_to_the_shifts_beside_the_defect_if_it_were_alone,_with_no_background_or_free_carriers,_as_a_point_charge_in_the_film's_calculated_static_permittivity_eV": 0.2, "mean_seconds_for_one_hole_on_16_vCPUs,_with_the_last_two_starting_from_r²SCAN's_orbitals": {"the start in PBEsol": 229, "r²SCAN": 407, "LAK": 376, "HSE06": 2558}, "run_times": ["r²SCAN ground state, with core levels and field gradients, in VASP, 2 runs (168 atoms): 497 to 649 s each on 16 vCPUs (AMD EPYC, Intel Xeon).", "single points with a core hole in r²SCAN, then LAK, then HSE06, in VASP, 2 runs (168 atoms): 3,551 to 3,592 s each on 16 vCPUs (AMD EPYC).", "LAK ground state, with core levels and field gradients, in VASP (168 atoms): 929 s on 16 vCPUs (AMD EPYC).", "HSE06 ground state, with core levels and field gradients, in VASP (168 atoms): 2,609 s on 16 vCPUs (Intel Xeon)."]}